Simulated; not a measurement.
{"formula": "InGa3N4", "space_group": "Cm", "property": "relaxed structure and formation energy", "method": {"name": "r²SCAN", "program": "dft", "known_error": "On compounds other than oxides and halides in our tests, it missed measured formation enthalpies by 0.06 eV per atom and volumes by 1.6% on average. Its competing phases and elements may have used one too. Put on one zero, their energies agreed within 0.13 meV per atom in nine of ten, but about one magnetic run in fifty ended in another state."}, "notes": ["A learned potential took the relaxation's first steps, and DFT finished it. No distortion of lower symmetry was looked for, except any that an order of spins or orbitals brings, so the crystal may be unstable against one.", "The hull is built from a list of measured and predicted phases of these elements, in the same method. Most of those were relaxed by a learned potential and then loosely by DFT, which in a few left the potential's cell as it was.", "A label such as Ga1 counts that element's sites, in the structure's order.", "The formation energy is relative to tetragonal In, α-Ga and N₂ molecules.", "The gap in r²SCAN is typically 20 to 30% too narrow, by our tests."], "values": {"formation_energy_eV_per_atom": -0.46, "energy_above_hull_meV_per_atom": 55, "cohesive_energy_eV_per_atom": 4.22, "band_gap_eV": 1.39, "gap_is_direct": true, "least_direct_gap_eV": 1.39, "density_g_per_cm3": 6.37, "volume_Å3_per_atom": 12.37, "magnetic_order": "none", "dimensions_of_bonding": 3, "is_polar": true, "nearest_neighbours_Å": {"Ga–N": 1.92, "In–N": 2.09}, "neighbours": {"In": "4 N (2 at 2.09, 1 at 2.12 and 1 at 2.13 Å) [InN₄ tetrahedron, angles 103 to 112°]", "Ga1, Ga2 and Ga3": "4 N at 1.92 to 2.02 Å [GaN₄ tetrahedron, angles 102 to 114°]", "N1 and N4": "3 Ga at 1.96 to 1.97 Å and 1 In at 2.12 to 2.13 Å", "N2": "2 Ga at 1.92 and 1.93 Å and 2 In at 2.09 Å", "N3": "4 Ga (2 at 2.00, 1 at 2.01 and 1 at 2.02 Å)"}, "shortest_distances_of_other_pairs_Å": {"Ga–Ga": 3.22, "In–Ga": 3.24, "In–In": 3.27}, "lowest_mixture_of_other_formulas": [{"formula": "GaN", "space_group": "P6_3mc", "share_of_atoms": 0.75, "formation_energy_eV_per_atom": -0.653, "structure_is_from": "the Materials Project"}, {"formula": "InN", "space_group": "P6_3mc", "share_of_atoms": 0.25, "formation_energy_eV_per_atom": -0.1, "structure_is_from": "the Materials Project"}], "energy_above_that_mixture_meV_per_atom": 55}, "measured": ["Measured on InGa3N4 (alloy, P63mc): band gap 2.55 eV (film, 105 nm, 295 K, optical transmission).", "Measured on In0.25Ga0.75N (alloy, wurtzite, P63mc): band gap 2.71 eV (film, spectroscopic ellipsometry)."], "structure": {"cell": {"a": 12.063, "b": 3.266, "c": 5.681, "beta": 117.8}, "sites": [["In", "2a", 0, 0, 0], ["Ga", "2a", 0.2459, 0, 0.5812], ["Ga", "2a", 0.4981, 0, 0.5038], ["Ga", "2a", 0.7542, 0, 0.0913], ["N", "2a", 0.1994, 0, 0.1997], ["N", "2a", 0.4265, 0, 0.7427], ["N", "2a", 0.6864, 0, 0.6925], ["N", "2a", 0.9374, 0, 0.2919]], "relaxed_in": "r²SCAN", "before_relaxation": {"source": "an ordered model of a disordered alloy, made by putting other elements into a structure from the Materials Project or the Crystallography Open Database and relaxing it with the learned potential PET-OMat", "space_group": "Cm", "cell": {"a": 12.207, "b": 3.303, "c": 5.743, "beta": 117.84}, "sites": [["In", "2a", 0, 0, 0], ["Ga", "2a", 0.2462, 0, 0.5811], ["Ga", "2a", 0.4979, 0, 0.5026], ["Ga", "2a", 0.7536, 0, 0.0898], ["N", "2a", 0.1991, 0, 0.1989], ["N", "2a", 0.427, 0, 0.7431], ["N", "2a", 0.6862, 0, 0.6912], ["N", "2a", 0.937, 0, 0.2904]]}}, "notes_on_the_results": {"notes": ["Through its 4 N, In shares corners with 2 In (In–N–In 103°) and 10 Ga. Through their 4 N, Ga1 and Ga3 each share corners with 3 In and 9 Ga (Ga–N–Ga 108 to 116°). Through its 4 N, Ga2 shares corners with 4 In and 8 Ga (Ga–N–Ga 108 to 116°).", "Another structure of this formula, one from the Materials Project in space group P3m1, lies 9 meV per atom above the crystal.", "No moments survive from a start with parallel spins.", "The band gap is direct, at Γ."]}, "run_times": {"relaxation_and_ground_state": ["The learned potential PET-MAD, first guess at the structure, which DFT may not use (8 atoms): 7 s on 4 vCPUs (AMD EPYC).", "r²SCAN single point, 2 runs (8 atoms): 7 s (96 k-points, spin-polarised) and 11 s (384 k-points) on 4 vCPUs.", "r²SCAN relaxation (8 atoms, 96 k-points, 4 steps): 16 s on 4 vCPUs (Intel Xeon Platinum 8488C).", "r²SCAN single point with band energies, 2 runs (8 atoms, 96 k-points): 5 s (bands at 5 k-points) and 17 s (bands at 146 k-points) on 4 vCPUs (AMD EPYC).", "Together these used 4.2 vCPU-minutes."]}}